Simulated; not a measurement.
{"formula": "TlInS2", "space_group": "P6_3/mmc", "property": "band gap", "method": {"name": "HSE06, without phonons or spin–orbit coupling, but for the values that name the coupling", "program": "dft"}, "notes": ["The change that spin–orbit coupling makes to the gap is from HSE06 made self-consistent with it.", "In our tests on 16 gaps under 4 eV, HSE06 with the coupling was 0.2 eV narrower than measured on average, and it can be 1 eV narrower in an ionic crystal.", "The remaining notes are on the crystal's structure and ground state.", "The measured crystal that matches it was made under high pressure, and may be only metastable at normal pressure."], "values": {"band_gap_eV": 0.97, "gap_type": "indirect", "valence_top_at": "Γ", "conduction_bottom_at": "K", "least_direct_gap_eV": 1.97, "least_direct_gap_at": "Γ", "band_gap_with_spin_orbit_eV": 0.83, "least_direct_gap_with_spin_orbit_eV": 1.91}, "measured": ["Measured on TlInS2 (monoclinic layered, C2/c): band gap 2.23 eV (300 K, optical measurements).", "Measured on TlInS2 (C2/c): band gap 2.2 eV (indirect).", "Measured on TlInS2 (monoclinic layered, C2/c): smallest direct gap 2.28 eV (300 K, optical measurements)."], "structure": {"cell": {"a": 3.862, "c": 14.964}, "sites": [["Tl", "2c", "1/3", "2/3", 0.25], ["In", "2a", 0, 0, 0], ["S", "4f", "1/3", "2/3", 0.5961]], "relaxed_in": "r²SCAN", "starting_structure": "a measured one from the Crystallography Open Database"}, "ground_state": {"method": "r²SCAN", "program": "dft", "energy_above_hull_meV_per_atom": 0, "band_gap_eV": 0.67, "band_gap_with_spin_orbit_eV": 0.53, "magnetic_order": "none"}, "notes_on_the_results": {"on_the_method": {"known_error": "In our tests on 27 semiconductors to which it gave under 1 eV, HSE06 missed the measured gap by 0.2 eV on average."}}, "run_times": {"this_property": ["HSE06 single point with band energies, 2 runs (8 atoms): 19 s (50 k-points, bands at 1 k-point) and 20 s (98 k-points, bands at 5 k-points) on 16 vCPUs (AMD EPYC).", "HSE06+SOC single point with band energies (8 atoms, 50 k-points, bands at 1 k-point): 2.2 min on 16 vCPUs (AMD EPYC).", "Together these used 46 vCPU-minutes."]}}